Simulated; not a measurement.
{"formula": "OsSi", "space_group": "P2_13", "property": "an insulator's optical gap, which is its quasiparticle gap less the exciton's binding", "method": {"name": "G₀W₀ with the Wannier–Mott model, starting from the crystal as relaxed in r²SCAN", "program": "dft", "as_run": ["Optical gap by G₀W₀, with the Wannier–Mott model in place of the Bethe–Salpeter equation, in the DFT code, from r²SCAN's states on its structure from r²SCAN. Spin–orbit coupling, phonons and the ions' screening are left out."], "by_quantity": ["optical gap: G₀W₀ and the Wannier–Mott model, for the lowest exciton, which may be dark or indirect; with the binding by the Wannier–Mott model"], "in_general": "The lowest singlet exciton's binding energy is taken off G₀W₀'s gap from r²SCAN, which copper can make 1 eV too low. Spin–orbit coupling, phonons and the ions' screening are left out. The result missed 45 measured optical gaps above 3 eV by 0.4 eV on average, against HSE06's 0.8. It was 0.3 eV too high in d⁰ and f⁰ oxides under 5 eV, probably partly because our basis is incomplete, and averaged 0.3 too low above 5 eV. The DFT code calculates the quasiparticle levels and solves the equation. Our own scripts extrapolate both in k-points and basis, subtract the binding from the gap, and use the Wannier–Mott formula for an exciton that is too wide.", "caveats": ["No parameter was fitted to measurement, but r²SCAN is G₀W₀'s usual start here because it came nearest to measured gaps in tests, which may have included this crystal."]}, "notes": ["Optical gap by G₀W₀, with the Wannier–Mott model in place of the Bethe–Salpeter equation, in the DFT code, from r²SCAN's states on its structure from r²SCAN. Spin–orbit coupling, phonons and the ions' screening are left out."], "caution": "Some of these results are doubtful; see the notes after them.", "values": {"optical_gap_by_G₀W₀_and_the_Wannier–Mott_model_in_eV": "0.75 (with the binding by the Wannier–Mott model)", "energy_of_the_lowest_direct_exciton_by_G₀W₀_and_the_Wannier–Mott_model_in_eV": 0.8, "excess_of_the_least_direct_gap_over_the_band_gap_by_G₀W₀_before_the_exciton_in_eV": 0.06, "binding_energy_of_the_exciton_that_the_optical_gap_counts_in_eV": "0.04 (by the Wannier–Mott model)", "band_gap_by_G₀W₀_before_the_exciton_in_eV": 0.79, "is_found_to_have_a_dark_or_weak_lowest_exciton_with_no_bright_line_within_0.4_eV_(counted_as_no_if_its_brightness_isn't_calculated)": false}, "structure": {"cell": {"a": 4.758}, "sites": [["Os", "4a", 0.1264, 0.1264, 0.1264], ["Si", "4a", 0.4145, 0.4145, 0.4145]], "relaxed_in": "r²SCAN", "starting_structure": "a measured one from the Crystallography Open Database"}, "notes_on_the_results": {"notes": ["Band gap by G₀W₀: 0.79 eV, indirect, from a point near k = (0.29, 0, 0) to a point near k = (0.4, 0.04, 0). At their nearest, the two edges' k-points lie 0.15 Å⁻¹ apart. The least direct gap is 0.84 eV, at a point near k = (0.35, 0, 0). Other k-points, in another valley or along a flat band, lie so near an edge in energy that whether the gap is direct is too close to tell. Taken at face value, the conduction band is 0.05 eV higher at a point near k = (0.25, 0.25, 0) than at a point near k = (0.4, 0.04, 0). Here k is in the reciprocal axes of the conventional cell.", "The exciton is too wide for the equation's k-meshes, so its binding there isn't settled. The Wannier–Mott model stands in, with r²SCAN's masses and an electronic permittivity of 21.02 by perturbation theory. It gives a binding energy of 0.04 eV. These bands suit that model poorly, so the value is rough. The exciton's brightness isn't calculated.", "Optical gap: 0.75 eV, with a numerical error of about 0.07 eV. The binding energy is taken off the band gap, which lies a little under the least direct one.", "Spin–orbit coupling narrows r²SCAN's gap by 0.32 eV, which isn't included."], "on_the_method": {"caveats": ["The exciton is too wide for the equation's k-meshes, so its binding there isn't settled. The Wannier–Mott model stands in, with r²SCAN's masses and an electronic permittivity of 21.02 by perturbation theory. It gives a binding energy of 0.04 eV. These bands suit that model poorly, so the value is rough."], "uncertainty_of_the_calculation": {"optical gap": "0.07 eV"}}}, "run_times": {"this_calculation": ["G₀W₀@r²SCAN quasiparticle energies with their ground state, 6 runs (8 atoms): from 14 s (4 k-points, 285 bands, 100 eV screening cutoff) to 5.4 min (4 k-points, 1,996 bands, 400 eV screening cutoff) on 4 vCPUs, summing to 17 min.", "r²SCAN single point with band energies, 4 runs (8 atoms): from 5 s (432 k-points, bands at 1 k-point) to 21 s (432 k-points, bands at 53 k-points) on 4 vCPUs, summing to 39 s.", "r²SCAN DFPT permittivity and Born charges with their ground state (8 atoms, 686 k-points, 896-point k-mesh for the field's response in a reduced basis, 1,800-point k-mesh for the sum of the electric susceptibility): 88 s on 16 vCPUs (AMD EPYC).", "BSE@r²SCAN singlet and triplet excitons with their ground state and RPA screening, 4 runs (8 atoms, 3 valence and 2 conduction bands, 86 empty bands in the screening, 50 eV screening cutoff): from 17 s (4×4×4 k-mesh) to 3.4 min (686 k-points) on 16 vCPUs, summing to 5.8 min.", "r²SCAN+SOC single point with band energies (8 atoms, 128 k-points, with a search for the band edges over many further k-points): 32 s on 16 vCPUs (AMD EPYC).", "Together these used 3.2 vCPU-hours."]}}